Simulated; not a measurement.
{"material": "I-43d Cu₁₅Si₄(110) on P6₃/mmc V₂AlC(0001)", "family": "joints between two conductors", "design": {"substrate": "V2AlC", "film": "Cu15Si4", "fit": 1}, "method": "One abrupt interface between two stoichiometric slabs in vacuum, at 0 K, with the film strained to the substrate. Indices are on the axes of each space group's standard setting. Each crystal was relaxed beforehand in r²SCAN+rVV10 in VASP. The learned potential PET-MAD ranked its faces and endings, and with D3 chose the arrangement, and but for magnetic metals and some other magnets set the film's thinning and inner displacements and each slab's far face, which DFT holds as they are. r²SCAN+rVV10 in our DFT code (PAW, 480 eV, dipole correction) relaxed up to 6 Å on each side of the interface, and the same atoms of each slab alone, for up to three pairs of endings. The values are those of the pair with the highest work of separation less the cost of its two cuts, which is the potential's less what the bare slabs gain in DFT.", "check_against_measurements": {"summary": "The works were compared with published values for 30 pairs. The 6 pairs of solid elements, whose values rest on estimated surface energies, were 0.27 J/m² off (root mean square), but the 24 of a metal on a carbide, nitride or boride, mostly measured as liquid drops and then raised by 28% (the median by which the solid metals' calculated surface energies exceed their liquids' measured surface tensions), were 1.3 J/m² too high on average, and their differences hardly beat predicting none (1.15 against 1.26 J/m²). The work functions of 41 faces, nearly all of elements, were 0.31 eV off, and 0.11 eV too low on average. Works between other compounds, and the distance, are unchecked. About a fifth of the library was added after this comparison: most of its magnets, ordered alloys and semimetals, every crystal of over 24 atoms, and those with Pr, Nd or a noble gas.", "properties": {"work of separation": {"bar": "missed, with an error in a change of 1.18 J/m², against a bar of 0.45 and 1.44 for predicting no change", "least_change_taken_as_resolved": "1.45 J/m²"}, "contact potential": {"bar": "missed, with an error in a change of 0.41 eV, against a bar of 0.30 and 0.82 for predicting no change", "least_change_taken_as_resolved": "0.45 eV"}}}, "warnings": ["Only those faces of Cu₁₅Si₄ that have small cells were tried, so it may have one of lower energy.", "Nothing tests whether the two crystals would react, or whether this interface could be grown. Other faces, endings or oxygen contents can give very different values."], "caution": "Some of these results are doubtful; see the notes after them.", "substrate": {"formula": "V2AlC", "space_group": "P6_3/mmc", "lattice_lengths_A": [2.88, 2.88, 13.097], "face": "(0001)", "cells_in_the_ending": 1, "outer_planes_before_relaxing": "V, C at 1.1 Å, V at 2.3 Å", "bare_work_function_eV": 4.91}, "film": {"formula": "Cu15Si4", "space_group": "I-43d", "lattice_lengths_A": [9.591, 9.591, 9.591], "face": "(110)", "cells_in_the_ending": 1, "outer_planes_before_relaxing": "Cu₃, Cu₂Si at 0.5 Å, Si₂ at 1.0 Å, Cu₂Si at 1.5 Å", "note": "The lattice lengths are the unstrained crystal's, and the bare levels the strained film's.", "bare_work_function_eV": 4.6}, "fit": "2 cells of Cu₁₅Si₄(110) on 18 of V₂AlC(0001), with [1-11] along [11-20], in 129.3 Å² and 296 atoms; the film is strained by +4.0% and −4.5% in the plane and +0.8% along its normal", "values": {"work_of_separation_J_per_m2": 4.19, "shortest_distance_across_A": 2.38, "contact_potential_eV": -0.31}, "standard_errors": {"work_of_separation_J_per_m2": 0.03, "contact_potential_eV": 0.1, "shortest_distance_across_A": 0.03}, "definitions": {"work_of_separation_J_per_m2": "The energy to part the interface into two relaxed slabs, with the film still strained.", "shortest_distance_across_A": "The shortest distance between an atom of the substrate and one of the film.", "contact_potential_eV": "The film's work function less the substrate's, on the bare faces that join.", "standard_errors": "Rough allowances for tied endings, a field in a slab, charge in r²SCAN's bands or a semimetal's gap on the k-mesh. They aren't statistical, and leave out the method's own error."}, "search": ["the learned potential PET-MAD, with D3's dispersion, relaxed 96 placings of 6 pairs of endings, and has a work of separation of 4.78 J/m² for this one", "V₂AlC ends, before relaxing and in one cell of its face, in V, C at 1.1 Å, V at 2.3 Å", "Cu₁₅Si₄ ends, before relaxing and in one cell of its face, in Cu₃, Cu₂Si at 0.5 Å, Si₂ at 1.0 Å, Cu₂Si at 1.5 Å"], "other_endings": ["in the same DFT with Cu₁₅Si₄ ending in Cu, Cu₃ at 0.5 Å, Cu₂Si at 0.9 Å, Si₂ at 1.4 Å, which ranks 0.06 J/m² behind: contact potential −0.47 eV and work of separation 4.17 J/m² (its joined cell's furthest atom, of Cu, moved 1.75 Å; less sure, for a rearranged joined cell)", "in the same DFT with Cu₁₅Si₄ ending in Cu₂, Cu₂ at 0.4 Å, Cu at 0.7 Å, Cu₃ at 1.1 Å, which ranks 0.08 J/m² behind: contact potential −0.50 eV and work of separation 4.14 J/m² (its joined cell's furthest atom, of Cu, moved 1.64 Å; less sure, for a rearranged joined cell)", "another pair of endings ties with the first, in this ranking or in the potential's alone, so its values could have come first"], "bonding": "shortest distance across 2.38 Å (Si–V, the film's atom first); contacts within 1.17 times their covalent radii and 0.7 Å of both atoms' shortest: Si–V 18.6 per nm² at 2.38–3.08 Å, Cu–V 30.9 per nm² at 2.43–3.17 Å", "structure": {"cell_A": [[-8.639, 0.0, 0.0], [-2.88, -14.964, 0.0], [0.0, 0.0, 40.32]], "symbols": "Al V C V Al V C V Al V C V Al V C V Al V C V Al V C V Al V C V Al V C V Al V C V Al V C V Al V C V Al V C V Al V C V Al V C V Al V C V Al V C V Al V C V Al V C V Al V C V Al V C V Al V C V Al V C V Al V C V Al V C V Al V C V Al V C V Al V C V Al V C V Al V C V Al V C V Al V C V Al V C V Al V C V Al V C V Al V C V Al V C V Cu Cu Cu Cu Cu Cu Cu Cu Si Cu Cu Si Si Cu Cu Si Cu Cu Cu Cu Cu Cu Cu Cu Cu Cu Cu Si Cu Cu Si Si Cu Cu Si Cu Cu Cu Cu Cu Cu Cu Cu Cu Cu Cu Si Cu Cu Si Si Cu Cu Si Cu Cu Cu Cu Cu Cu Cu Cu Cu Cu Cu Si Cu Cu Si Si Cu Cu Si Cu Cu Cu Cu Cu Cu Cu Cu Cu Cu Cu Si Cu Cu Si Si Cu Cu Si Cu Cu Cu Cu Cu Cu Cu Cu Cu Cu Cu Si Cu Cu Si Si Cu Cu Si Cu Cu Cu Cu Cu Cu Cu Cu Cu Cu Cu Si Cu Cu Si Si Cu Cu Si Cu Cu Cu Cu Cu Cu Cu Cu Cu Cu Cu Si Cu Cu Si Si Cu Cu Si Cu Cu Cu", "substrate_atoms": 144, "positions_from_the_learned_potential_A": [[-10.08, -10.8, 7.38], [-8.64, -11.64, 9.58], [-10.08, -12.47, 10.71], [-10.08, -10.8, 11.84], [-8.64, -11.64, 13.99], [-10.07, -10.83, 16.09], [-10.11, -12.49, 17.23], [-8.78, -11.64, 18.43], [-7.2, -10.8, 7.38], [-5.76, -11.64, 9.58], [-7.2, -12.47, 10.71], [-7.2, -10.8, 11.84], [-5.76, -11.64, 13.99], [-7.21, -10.85, 16.15], [-7.24, -12.46, 17.32], [-5.76, -11.62, 18.37], [-8.64, -8.31, 7.38], [-7.2, -9.14, 9.58], [-8.64, -9.97, 10.71], [-8.64, -8.31, 11.84], [-7.2, -9.14, 13.99], [-8.62, -8.3, 16.11], [-8.64, -10.0, 17.22], [-7.19, -9.14, 18.32], [-4.32, -10.8, 7.38], [-2.88, -11.64, 9.58], [-4.32, -12.47, 10.71], [-4.32, -10.8, 11.84], [-2.88, -11.64, 13.99], [-4.35, -10.8, 16.12], [-4.35, -12.48, 17.24], [-2.92, -11.57, 18.25], [-5.76, -8.31, 7.38], [-4.32, -9.14, 9.58], [-5.76, -9.97, 10.71], [-5.76, -8.31, 11.84], [-4.32, -9.14, 13.99], [-5.75, -8.33, 16.13], [-5.75, -9.97, 17.25], [-4.31, -9.15, 18.51], [-7.2, -5.81, 7.38], [-5.76, -6.65, 9.58], [-7.2, -7.48, 10.71], [-7.2, -5.82, 11.84], [-5.76, -6.65, 13.99], [-7.2, -5.81, 16.15], [-7.2, -7.48, 17.24], [-5.72, -6.67, 18.29], [-8.64, -3.32, 7.38], [-7.2, -4.15, 9.58], [-8.64, -4.98, 10.71], [-8.64, -3.32, 11.84], [-7.2, -4.16, 13.99], [-8.63, -3.33, 16.18], [-8.63, -5.01, 17.31], [-7.19, -4.18, 18.39], [-2.88, -8.31, 7.38], [-10.08, -9.14, 9.58], [-2.88, -9.97, 10.71], [-2.88, -8.31, 11.84], [-10.08, -9.14, 13.99], [-2.9, -8.31, 16.1], [-2.9, -9.95, 17.18], [-10.07, -9.16, 18.24], [-4.32, -5.81, 7.38], [-2.88, -6.65, 9.58], [-4.32, -7.48, 10.71], [-4.32, -5.82, 11.84], [-2.88, -6.65, 13.99], [-4.3, -5.77, 16.13], [-4.32, -7.49, 17.21], [-2.88, -6.68, 18.27], [-5.76, -3.32, 7.38], [-4.32, -4.15, 9.58], [-5.76, -4.98, 10.71], [-5.76, -3.32, 11.84], [-4.32, -4.16, 13.99], [-5.72, -3.32, 16.17], [-5.75, -4.98, 17.27], [-4.32, -4.21, 18.49], [-7.2, -0.83, 7.38], [-5.76, -1.66, 9.58], [-7.2, -2.49, 10.71], [-7.2, -0.83, 11.84], [-5.76, -1.66, 13.99], [-7.19, -0.86, 16.15], [-7.18, -2.51, 17.3], [-5.74, -1.67, 18.4], [-1.44, -5.81, 7.38], [-8.64, -6.65, 9.58], [-1.44, -7.48, 10.71], [-1.44, -5.82, 11.84], [-8.64, -6.65, 13.99], [-1.42, -5.78, 16.16], [-10.07, -7.48, 17.19], [-8.66, -6.71, 18.45], [-2.88, -3.32, 7.38], [-1.44, -4.15, 9.58], [-2.88, -4.98, 10.71], [-2.88, -3.32, 11.84], [-1.44, -4.16, 13.99], [-2.87, -3.33, 16.19], [-2.85, -4.96, 17.32], [-1.36, -4.12, 18.49], [-4.32, -0.83, 7.38], [-2.88, -1.66, 9.58], [-4.32, -2.49, 10.71], [-4.32, -0.83, 11.84], [-2.88, -1.66, 13.99], [-4.31, -0.83, 16.18], [-4.3, -2.51, 17.34], [-2.83, -1.65, 18.39], [-8.64, -13.3, 7.38], [-7.2, -14.13, 9.58], [-8.64, -14.96, 10.71], [-8.64, -13.3, 11.84], [-7.2, -14.13, 13.99], [-8.62, -13.31, 16.15], [-8.62, -14.96, 17.29], [-7.19, -14.08, 18.47], [-1.44, -0.83, 7.38], [-8.64, -1.66, 9.58], [-1.44, -2.49, 10.71], [-1.44, -0.83, 11.84], [-8.64, -1.66, 13.99], [-1.45, -0.84, 16.16], [-1.41, -2.49, 17.3], [-8.61, -1.64, 18.43], [-5.76, -13.3, 7.38], [-4.32, -14.13, 9.58], [-5.76, -14.96, 10.71], [-5.76, -13.3, 11.84], [-4.32, -14.13, 13.99], [-5.79, -13.32, 16.17], [-5.75, -14.95, 17.33], [-4.3, -14.1, 18.41], [-2.88, -13.3, 7.38], [-10.08, -14.13, 9.58], [-2.88, -14.96, 10.71], [-2.88, -13.3, 11.84], [-10.08, -14.13, 13.99], [-2.9, -13.32, 16.12], [-0.02, -0.02, 17.24], [-10.12, -14.17, 18.32], [-2.13, -0.16, 32.94], [-8.19, -1.3, 32.78], [-1.54, -6.45, 32.62], [-5.86, -2.45, 32.45], [-3.77, -5.28, 32.26], [-8.01, -5.44, 32.05], [-1.68, -2.23, 31.87], [-2.95, -14.13, 31.9], [-3.98, -1.08, 31.74], [-6.34, -0.15, 31.55], [-8.03, -3.18, 31.28], [-1.57, -4.53, 31.25], [-5.91, -4.48, 31.13], [-3.73, -3.22, 30.91], [-1.98, -0.12, 30.4], [-8.38, -1.07, 30.37], [-7.22, -14.2, 30.14], [-5.89, -2.22, 30.11], [-3.6, -5.4, 29.88], [-7.97, -4.99, 29.65], [-1.45, -2.79, 29.53], [-5.86, -6.42, 29.36], [-3.72, -1.35, 29.18], [-6.59, -0.23, 29.0], [-5.72, -4.17, 28.68], [-1.53, -5.01, 28.48], [-7.75, -2.57, 28.51], [-5.52, -14.26, 28.18], [-0.86, -0.88, 28.09], [-3.41, -3.47, 27.97], [-4.06, -5.77, 27.63], [-5.5, -2.03, 27.65], [-7.75, -14.68, 27.3], [-8.05, -4.62, 27.19], [-1.19, -3.03, 27.06], [-6.29, -6.29, 26.77], [-3.03, -1.28, 26.79], [-7.19, -0.44, 26.64], [-5.16, -3.99, 26.27], [-2.3, -5.04, 26.13], [-7.36, -2.69, 25.9], [-5.74, -13.98, 25.76], [-0.83, -1.22, 25.58], [-5.17, -1.72, 25.26], [-4.7, -6.0, 24.86], [-2.97, -2.96, 25.15], [-6.99, -4.83, 24.89], [-9.27, -3.74, 24.69], [-7.94, -14.44, 24.45], [-7.3, -0.78, 24.24], [-3.0, -0.78, 24.24], [-3.56, -14.44, 23.95], [-5.09, -3.8, 23.78], [-2.78, -4.79, 23.72], [-7.3, -2.89, 23.31], [-9.35, -5.89, 23.51], [-0.63, -1.64, 22.86], [-5.42, -1.35, 22.7], [-9.96, -13.98, 22.56], [-3.16, -2.55, 22.72], [-7.25, -5.11, 22.52], [-1.13, -3.96, 22.05], [-2.48, -0.29, 21.98], [-6.9, -0.94, 20.65], [-2.8, -6.89, 22.45], [-5.45, -2.93, 20.62], [-4.1, -4.7, 21.76], [-3.27, -14.77, 20.82], [-1.21, -1.92, 20.55], [-8.46, -5.52, 20.57], [-7.83, -3.21, 20.72], [-4.34, -0.84, 20.48], [-8.92, -13.7, 20.31], [-3.06, -3.13, 20.39], [-6.07, -5.19, 20.44], [-2.15, -5.54, 20.44], [-7.89, -7.64, 32.94], [-5.31, -8.79, 32.78], [-7.3, -13.93, 32.62], [-2.98, -9.94, 32.45], [-9.53, -12.76, 32.26], [-5.13, -12.92, 32.05], [-7.44, -9.71, 31.87], [-5.83, -6.65, 31.9], [-9.73, -8.56, 31.74], [-3.46, -7.63, 31.55], [-5.15, -10.66, 31.28], [-7.33, -12.02, 31.25], [-3.03, -11.96, 31.13], [-9.49, -10.71, 30.91], [-7.74, -7.61, 30.4], [-5.5, -8.56, 30.37], [-1.46, -6.72, 30.14], [-3.01, -9.7, 30.11], [-9.36, -12.88, 29.88], [-5.09, -12.47, 29.65], [-7.21, -10.27, 29.53], [-2.98, -13.9, 29.36], [-9.48, -8.83, 29.18], [-3.71, -7.71, 29.0], [-2.84, -11.65, 28.68], [-7.29, -12.49, 28.48], [-4.87, -10.05, 28.51], [-8.4, -6.78, 28.18], [-6.62, -8.37, 28.09], [-9.17, -10.95, 27.97], [-9.82, -13.25, 27.63], [-2.62, -9.51, 27.65], [-1.99, -7.2, 27.3], [-5.17, -12.11, 27.19], [-6.95, -10.52, 27.06], [-3.41, -13.78, 26.77], [-8.79, -8.76, 26.79], [-4.31, -7.92, 26.64], [-2.28, -11.48, 26.27], [-8.06, -12.52, 26.13], [-4.48, -10.18, 25.9], [-8.62, -6.5, 25.76], [-6.59, -8.7, 25.58], [-2.36, -9.37, 25.08], [-10.15, -13.49, 25.09], [-8.76, -10.48, 25.19], [-4.04, -12.31, 24.87], [-6.35, -11.19, 24.76], [-2.46, -7.03, 24.83], [-4.48, -8.27, 24.22], [-9.05, -8.27, 24.28], [-7.04, -7.01, 23.98], [-10.56, -11.53, 23.74], [-8.18, -12.28, 23.66], [-4.12, -10.43, 23.38], [-5.76, -13.36, 23.54], [-6.16, -8.93, 22.75], [-1.89, -9.33, 22.54], [-5.26, -6.7, 22.44], [-8.2, -10.02, 22.89], [-3.69, -12.68, 22.35], [-6.1, -11.37, 22.3], [-8.7, -7.6, 22.0], [-4.08, -8.88, 21.42], [-7.44, -13.86, 21.99], [-2.17, -10.3, 20.31], [-9.34, -11.7, 21.63], [-6.83, -7.51, 20.5], [-6.15, -9.76, 20.46], [-5.39, -13.34, 20.56], [-4.32, -11.18, 20.52], [-2.01, -7.96, 20.38], [-4.24, -6.73, 20.33], [-8.56, -9.54, 20.46], [-11.02, -12.7, 20.31], [-7.28, -11.91, 20.35]], "relaxed_positions_A": [[-10.08, -10.8, 7.38], [-8.64, -11.64, 9.58], [-10.08, -12.47, 10.71], [-10.08, -10.8, 11.84], [-8.64, -11.64, 13.99], [-10.07, -10.82, 16.09], [-10.11, -12.48, 17.24], [-8.77, -11.63, 18.42], [-7.2, -10.8, 7.38], [-5.76, -11.64, 9.58], [-7.2, -12.47, 10.71], [-7.2, -10.8, 11.84], [-5.76, -11.64, 13.99], [-7.21, -10.83, 16.14], [-7.24, -12.45, 17.3], [-5.75, -11.62, 18.36], [-8.64, -8.31, 7.38], [-7.2, -9.14, 9.58], [-8.64, -9.97, 10.71], [-8.64, -8.31, 11.84], [-7.2, -9.14, 13.99], [-8.62, -8.3, 16.12], [-8.63, -10.0, 17.23], [-7.2, -9.13, 18.32], [-4.32, -10.8, 7.38], [-2.88, -11.64, 9.58], [-4.32, -12.47, 10.71], [-4.32, -10.8, 11.84], [-2.88, -11.64, 13.99], [-4.35, -10.79, 16.12], [-4.35, -12.47, 17.23], [-2.92, -11.58, 18.26], [-5.76, -8.31, 7.38], [-4.32, -9.14, 9.58], [-5.76, -9.97, 10.71], [-5.76, -8.31, 11.84], [-4.32, -9.14, 13.99], [-5.75, -8.32, 16.13], [-5.75, -9.96, 17.26], [-4.3, -9.15, 18.51], [-7.2, -5.81, 7.38], [-5.76, -6.65, 9.58], [-7.2, -7.48, 10.71], [-7.2, -5.82, 11.84], [-5.76, -6.65, 13.99], [-7.2, -5.82, 16.15], [-7.2, -7.47, 17.25], [-5.73, -6.66, 18.3], [-8.64, -3.32, 7.38], [-7.2, -4.15, 9.58], [-8.64, -4.98, 10.71], [-8.64, -3.32, 11.84], [-7.2, -4.16, 13.99], [-8.63, -3.32, 16.17], [-8.63, -5.0, 17.31], [-7.18, -4.18, 18.39], [-2.88, -8.31, 7.38], [-10.08, -9.14, 9.58], [-2.88, -9.97, 10.71], [-2.88, -8.31, 11.84], [-10.08, -9.14, 13.99], [-2.9, -8.31, 16.1], [-2.9, -9.95, 17.2], [-10.06, -9.16, 18.25], [-4.32, -5.81, 7.38], [-2.88, -6.65, 9.58], [-4.32, -7.48, 10.71], [-4.32, -5.82, 11.84], [-2.88, -6.65, 13.99], [-4.3, -5.78, 16.12], [-4.32, -7.49, 17.22], [-2.87, -6.68, 18.27], [-5.76, -3.32, 7.38], [-4.32, -4.15, 9.58], [-5.76, -4.98, 10.71], [-5.76, -3.32, 11.84], [-4.32, -4.16, 13.99], [-5.73, -3.32, 16.16], [-5.75, -4.99, 17.26], [-4.34, -4.19, 18.45], [-7.2, -0.83, 7.38], [-5.76, -1.66, 9.58], [-7.2, -2.49, 10.71], [-7.2, -0.83, 11.84], [-5.76, -1.66, 13.99], [-7.19, -0.85, 16.16], [-7.18, -2.51, 17.3], [-5.74, -1.66, 18.4], [-1.44, -5.81, 7.38], [-8.64, -6.65, 9.58], [-1.44, -7.48, 10.71], [-1.44, -5.82, 11.84], [-8.64, -6.65, 13.99], [-1.42, -5.79, 16.15], [-10.07, -7.48, 17.2], [-8.67, -6.71, 18.45], [-2.88, -3.32, 7.38], [-1.44, -4.15, 9.58], [-2.88, -4.98, 10.71], [-2.88, -3.32, 11.84], [-1.44, -4.16, 13.99], [-2.86, -3.32, 16.18], [-2.86, -4.96, 17.31], [-1.39, -4.12, 18.46], [-4.32, -0.83, 7.38], [-2.88, -1.66, 9.58], [-4.32, -2.49, 10.71], [-4.32, -0.83, 11.84], [-2.88, -1.66, 13.99], [-4.31, -0.83, 16.17], [-4.29, -2.5, 17.32], [-2.85, -1.64, 18.39], [-8.64, -13.3, 7.38], [-7.2, -14.13, 9.58], [-8.64, -14.96, 10.71], [-8.64, -13.3, 11.84], [-7.2, -14.13, 13.99], [-8.64, -13.3, 16.15], [-8.63, -14.96, 17.29], [-7.2, -14.09, 18.45], [-1.44, -0.83, 7.38], [-8.64, -1.66, 9.58], [-1.44, -2.49, 10.71], [-1.44, -0.83, 11.84], [-8.64, -1.66, 13.99], [-1.44, -0.84, 16.17], [-1.41, -2.48, 17.31], [-8.6, -1.63, 18.44], [-5.76, -13.3, 7.38], [-4.32, -14.13, 9.58], [-5.76, -14.96, 10.71], [-5.76, -13.3, 11.84], [-4.32, -14.13, 13.99], [-5.79, -13.31, 16.16], [-5.76, -14.95, 17.31], [-4.29, -14.09, 18.38], [-2.88, -13.3, 7.38], [-10.08, -14.13, 9.58], [-2.88, -14.96, 10.71], [-2.88, -13.3, 11.84], [-10.08, -14.13, 13.99], [-2.89, -13.31, 16.12], [-0.02, -0.02, 17.24], [-10.13, -14.17, 18.34], [-2.17, -0.16, 33.01], [-8.23, -1.3, 32.84], [-1.57, -6.45, 32.69], [-5.89, -2.46, 32.52], [-3.8, -5.28, 32.33], [-8.04, -5.44, 32.12], [-1.72, -2.23, 31.94], [-2.99, -14.13, 31.97], [-4.01, -1.08, 31.81], [-6.37, -0.15, 31.62], [-8.07, -3.18, 31.35], [-1.61, -4.54, 31.32], [-5.94, -4.48, 31.19], [-3.77, -3.23, 30.98], [-2.02, -0.13, 30.47], [-8.41, -1.08, 30.44], [-7.25, -14.2, 30.21], [-5.92, -2.22, 30.18], [-3.64, -5.4, 29.95], [-8.01, -4.99, 29.72], [-1.49, -2.79, 29.6], [-5.89, -6.42, 29.43], [-3.76, -1.35, 29.25], [-6.63, -0.23, 29.07], [-5.76, -4.17, 28.75], [-1.57, -5.01, 28.55], [-7.79, -2.57, 28.58], [-5.55, -14.26, 28.25], [-0.9, -0.89, 28.16], [-3.44, -3.47, 28.04], [-4.1, -5.77, 27.7], [-5.54, -2.03, 27.72], [-7.78, -14.68, 27.37], [-8.08, -4.63, 27.26], [-1.22, -3.04, 27.13], [-6.33, -6.3, 26.84], [-3.07, -1.28, 26.86], [-7.23, -0.44, 26.7], [-5.2, -4.0, 26.34], [-2.34, -5.04, 26.2], [-7.4, -2.7, 25.97], [-5.78, -13.98, 25.83], [-0.87, -1.22, 25.65], [-5.21, -1.72, 25.3], [-4.75, -5.99, 24.9], [-3.04, -2.95, 25.17], [-7.06, -4.84, 24.93], [-9.34, -3.71, 24.77], [-7.97, -14.46, 24.48], [-7.34, -0.79, 24.28], [-3.02, -0.76, 24.26], [-3.59, -14.44, 24.02], [-5.13, -3.81, 23.78], [-2.77, -4.79, 23.78], [-7.39, -2.93, 23.37], [-9.3, -5.85, 23.59], [-0.76, -1.68, 23.02], [-5.52, -1.34, 22.72], [-9.99, -14.01, 22.56], [-3.24, -2.49, 22.68], [-7.18, -5.14, 22.52], [-1.13, -3.97, 22.08], [-2.42, -0.23, 22.0], [-6.88, -0.93, 20.59], [-2.72, -6.89, 22.46], [-5.37, -2.91, 20.66], [-4.01, -4.73, 21.8], [-3.28, -14.8, 20.7], [-1.16, -1.98, 20.61], [-8.37, -5.49, 20.53], [-7.76, -3.21, 20.77], [-4.31, -0.81, 20.49], [-8.9, -13.69, 20.32], [-3.01, -3.19, 20.36], [-5.98, -5.16, 20.43], [-2.06, -5.57, 20.43], [-7.93, -7.64, 33.01], [-5.35, -8.79, 32.84], [-7.33, -13.93, 32.69], [-3.01, -9.94, 32.52], [-9.56, -12.77, 32.33], [-5.16, -12.92, 32.12], [-7.48, -9.71, 31.94], [-5.87, -6.65, 31.97], [-9.77, -8.56, 31.81], [-3.49, -7.63, 31.62], [-5.19, -10.66, 31.35], [-7.37, -12.02, 31.32], [-3.06, -11.97, 31.19], [-9.53, -10.71, 30.98], [-7.78, -7.61, 30.47], [-5.53, -8.56, 30.44], [-1.49, -6.72, 30.21], [-3.04, -9.7, 30.18], [-9.4, -12.89, 29.95], [-5.13, -12.47, 29.72], [-7.25, -10.27, 29.6], [-3.01, -13.9, 29.43], [-9.52, -8.83, 29.25], [-3.75, -7.71, 29.07], [-2.88, -11.65, 28.75], [-7.33, -12.49, 28.55], [-4.91, -10.05, 28.58], [-8.43, -6.78, 28.25], [-6.66, -8.37, 28.16], [-9.2, -10.96, 28.04], [-9.86, -13.25, 27.7], [-2.66, -9.51, 27.72], [-2.02, -7.2, 27.37], [-5.2, -12.11, 27.26], [-6.98, -10.52, 27.13], [-3.45, -13.78, 26.84], [-8.83, -8.76, 26.86], [-4.35, -7.92, 26.7], [-2.32, -11.48, 26.34], [-8.1, -12.53, 26.2], [-4.52, -10.18, 25.97], [-8.65, -6.5, 25.83], [-6.63, -8.7, 25.65], [-2.39, -9.37, 25.12], [-10.17, -13.49, 25.14], [-8.8, -10.48, 25.25], [-4.07, -12.3, 24.92], [-6.39, -11.18, 24.8], [-2.5, -7.02, 24.87], [-4.51, -8.28, 24.27], [-9.1, -8.25, 24.3], [-7.05, -7.05, 24.0], [-10.6, -11.55, 23.75], [-8.24, -12.29, 23.74], [-4.15, -10.44, 23.42], [-5.81, -13.32, 23.62], [-6.15, -8.93, 22.74], [-1.86, -9.32, 22.55], [-5.2, -6.71, 22.48], [-8.19, -10.01, 22.97], [-3.76, -12.74, 22.36], [-6.13, -11.37, 22.3], [-8.72, -7.53, 21.99], [-4.07, -8.89, 21.46], [-7.44, -13.86, 22.04], [-2.16, -10.33, 20.33], [-9.29, -11.7, 21.67], [-6.81, -7.49, 20.52], [-6.14, -9.75, 20.46], [-5.4, -13.38, 20.5], [-4.34, -11.19, 20.52], [-2.01, -7.99, 20.36], [-4.2, -6.76, 20.34], [-8.55, -9.53, 20.48], [-11.02, -12.71, 20.35], [-7.27, -11.91, 20.33]], "largest_force_eV_per_A": 0.04}, "notes_on_the_results": {"warnings": ["The joined cell has rearranged, moving an atom of Cu in Cu₁₅Si₄ by 1.6 Å, and another search could end elsewhere."]}, "run_times": ["structure search with the learned potential PET-MAD and D3 (296 atoms): 1,132 s on 16 vCPUs (Intel Xeon).", "r²SCAN+rVV10 relaxation of a slab in our DFT code, 7 runs (144 to 296 atoms): 60 to 1,445 s each on 16 vCPUs (AMD EPYC, Intel Xeon).", "r²SCAN+rVV10 single point of a slab in our DFT code, 3 runs (296 atoms): 400 to 602 s each on 60 vCPUs (AMD EPYC, Intel Xeon).", "r²SCAN+rVV10 single point of a slab in our DFT code, 4 runs (144 to 152 atoms): 34 to 351 s each on 16 vCPUs (Intel Xeon)."]}